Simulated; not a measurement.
{"formula": "Rb2SrCr2O8", "space_group": "R-3m", "property": "refractive index and optical absorption", "method": {"name": "r²SCAN by independent particles, moved to HSE06's gap, without excitons, local fields, phonons or spin–orbit coupling", "program": "dft", "known_error": "In our tests on 54 crystals with direct gaps over 1.2 eV, it missed the refractive index measured below the gap by 3% on average, while Abbe numbers were about a quarter too high, and absorption near the edge was often only half the measured."}, "notes": ["The chromate ion also absorbs light below this gap, by an excitation within the ion, so the gap is no edge of absorption. The onsets and the Abbe number are then too high, and the index too low.", "The onsets share the error of HSE06's gap. We have no test on chromates, and in our tests on 35 oxides of other early transition metals with wide gaps, HSE06 lay 1.0 eV above the measured edge of absorption on average.", "The remaining notes are on the crystal's structure and ground state.", "In a chromate or an alkali metal's vanadate, the gap in r²SCAN can be too wide, as four were by 15 to 23% in our tests."], "values": {"refractive_index_at_long_wavelengths": 1.92, "electronic_permittivity": 3.7, "refractive_index_at_589_nm": 1.98, "refractive_index_at_589_nm_by_polarisation": {"across c": 1.99, "along c": 1.98}, "birefringence_at_long_wavelengths": 0.003, "birefringence_at_589_nm": 0.006, "abbe_number": 21, "onset_of_direct_absorption_at_1_per_μm_eV": 4.54, "onset_above_band_gap_eV": 0.18, "onset_of_direct_absorption_at_10_per_μm_eV": 4.58, "direct_absorption_at_589_nm_per_μm": 0, "efficiency_of_an_ideal_solar_cell_0.5_μm_thick_by_direct_absorption_percent": 0.0}, "structure": {"cell": {"a": 5.718, "c": 21.949}, "sites": [["Rb", "6c", 0, 0, 0.1984], ["Sr", "3a", 0, 0, 0], ["Cr", "6c", 0, 0, 0.3974], ["O", "6c", 0, 0, 0.3235], ["O", "18h", 0.1572, 0.8428, 0.5782]], "relaxed_in": "r²SCAN", "starting_structure": "a calculated one from the Materials Cloud three-dimensional crystals database, as copied in the data set Massive Atomic Diversity"}, "ground_state": {"method": "r²SCAN", "program": "dft", "energy_above_hull_meV_per_atom": 0, "magnetic_order": "none"}, "notes_on_the_results": {"notes": ["Every transition is moved up by 1.18 eV, which makes the least direct gap 4.54 eV, as in HSE06. The band gap in HSE06 is 4.37 eV, and without phonons nothing is absorbed between the two.", "The transition across r²SCAN's least direct gap, at Γ, is weak: its Kane energy 2|p|²/m is 0.61 eV, as a mean over polarisations (0.91 across c and 0.00 along c). That is summed over the 2 transitions within about 0.03 eV of the lowest. The first transition at that point whose mean Kane energy is 1 eV or more lies 0.33 eV higher. But absorption is strong just above that gap, so the transition across the least direct gap doesn't describe the edge.", "Some polarisation reaches 1 per μm at 4.54 eV, and at 4.63 eV all of them do, a spread of 0.09 eV. By axis, it is first reached at 4.54 eV across c and 4.63 eV along c.", "Up to 12 eV, the mean ε₂, smoothed, has 6 peaks, of which the lowest in energy and the most prominent are 8.4 at 4.9 eV, 4.9 at 6.8 eV, 6.0 at 8.2 eV and 3.8 at 9.8 eV."]}, "run_times": {"this_property": ["HSE06 single point with band energies (13 atoms, 25 k-points, bands at 4 k-points): 8 s on 16 vCPUs (AMD EPYC).", "r²SCAN single point with independent-particle optics, 2 runs (13 atoms, 108 k-points): 10 s (1 k-point for the optics, 37 empty bands) and 2.2 min (58 empty bands) on 4 vCPUs (AMD EPYC).", "Together these used 11 vCPU-minutes."]}}